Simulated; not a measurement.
{"formula": "CaWF5", "space_group": "C2/c", "property": "surface energy and band edges", "of": {"face": "(1 1 -1)", "termination": "half a plane of W, with 2 F at 0.73 Å beneath it as cut"}, "method": {"name": "r²SCAN+U (U = 3 eV on W) on a slab, with HSE06 for the band edges that are marked so", "program": "dft", "known_error": "Magnets with a gap are untested, and on ten faces of other crystals ionisation energies were on average 0.8 eV too low in r²SCAN and 0.4 eV off in HSE06, and up to 1.7 and 1.1 too low. No slab in those tests had a U."}, "notes": ["The slab was started in the crystal's magnetic order, and no other was tried at the face.", "The band edges are the crystal's own, and leave out the face's states in the gap.", "The moments are sizes, for each element's outermost atoms, however deep those lie. Each is within a sphere whose radius is about 0.4 of its atom's shortest bond, so a change in that bond at the face changes the value by that alone.", "The cut leaves half of one plane on each side, and a face that ends in a whole plane can have very different values.", "The cut breaks 6.6 W–F (2.04 to 2.09 Å) and 4.4 Ca–F (2.30 Å) bonds per nm², for the two new faces together.", "With a U, the d or f electrons at a face may have several states, and no other was sought.", "The slab is bare and stoichiometric. A learned potential (PET-OMat) chose its cut and starting positions, from which r²SCAN+U relaxed it, with its middle held. A reconstruction may have been missed.", "The values leave out spin–orbit coupling.", "The remaining notes are on the crystal's structure and ground state.", "The gap in r²SCAN+U may be too narrow, but a U on Mo or W can also open a gap in a crystal that is really a metal.", "The magnetic orders were compared without spin–orbit coupling, which is strong on W, and can change which is lowest.", "r²SCAN+U can choose the wrong magnetic order, or give one to a crystal that really has none."], "caution": "Some of these results are doubtful; see the notes after them.", "structure": {"cell": {"a": 9.248, "b": 6.797, "c": 7.78, "beta": 113.97}, "sites": [["Ca", "4e", 0, 0.4656, 0.25], ["W", "4a", 0, 0, 0], ["F", "4e", 0, 0.1133, 0.25], ["F", "8f", 0.0087, 0.3036, 0.9701], ["F", "8f", 0.2406, 0.0286, 0.627]], "relaxed_in": "r²SCAN+U (U = 3 eV on W)", "starting_structure": "a calculated one from the Alexandria database", "slab": {"atoms": 140, "thickness_A": 24.4, "surface_cell": {"a": 8.01, "b": 11.48, "gamma": 96.0}}}, "values": {"surface_energy_J_per_m2": 0.82, "ionisation_energy_eV": 5.72, "electron_affinity_eV": 2.2, "ionisation_energy_hse06_eV": 5.22, "electron_affinity_hse06_eV": 1.96, "gap_at_face_eV": 1.51, "filled_surface_states_above_valence_top_eV": 0.21, "empty_surface_states_below_conduction_bottom_eV": 1.79, "tensile_surface_stress_averaged_over_directions_N_per_m": 0.3, "outer_atoms_move_out_from_slab_middle_A": {"W": -0.93}, "moment_within_spheres_of_topmost_atoms_μB": {"W": 1.66}, "their_moment_within_spheres_in_the_crystal_μB": {"W": 1.46}}, "ground_state": {"method": "r²SCAN+U", "program": "dft", "energy_above_hull_meV_per_atom": 49, "magnetic_order": "antiferromagnetic"}, "notes_on_the_results": {"notes": ["Relaxing forms new W–F bonds of 2.11 Å in place of severed ones.", "It moves F atoms by up to 1.5 Å, so the values are of a face that has rearranged, and may no longer end as it was cut.", "Another cut of this face, which the learned potential puts about as low or lower, wasn't calculated to the end or failed a check.", "The remaining notes are on the crystal's structure and ground state.", "The lowest calculated mixture of competing phases rests on the fitted energy of W, with which that metal's compounds are usually off by 0.1 eV for each of its atoms, and seldom by over 0.3. Alloys and other metal-rich compounds of W are left out in r²SCAN+U, and one of them might lower the mixture.", "In rougher runs, whose k-points may differ, another magnetic order lies only 2.2 meV per W above the one that is given, and has a gap in r²SCAN+U that is about 0.3 eV narrower."]}, "run_times": {"this_property": ["The learned potential PET-OMat, first guess at the structure, which DFT may not use (14 atoms): 10 s on 4 vCPUs (Intel Xeon).", "The learned potential PET-OMat, screening and relaxations of candidate slabs, 4 runs: from 95 s (at most 96 atoms, 1 face) to 12 min (at most 96 atoms, 15 faces) on 16 vCPUs (AMD EPYC), summing to 27 min.", "r²SCAN+U relaxation in a fixed cell, 9 runs (spin-polarised, cell with vacuum): from 86 s (84 atoms, 3 k-points, 11 steps) to 27 min (70 atoms, 35 k-points, 7 steps) on 16 vCPUs, summing to 53 min.", "r²SCAN+U single point, 21 runs (spin-polarised): from 6 s (14 atoms, 64 k-points) to 28 min (70 atoms, 70 k-points, cell with vacuum) on 16 vCPUs, summing to 96 min.", "r²SCAN+U single point with band energies, 3 runs (spin-polarised, cell with vacuum): from 5.1 min (126 atoms, 6 k-points, bands at 17 k-points) to 13 min (140 atoms, 6 k-points, bands at 17 k-points) on 16 vCPUs, summing to 24 min.", "r²SCAN+U single point with band energies, 2 runs (14 atoms, bands at 1 k-point, spin-polarised): 26 s (45 k-points) and 27 s (30 k-points) on 4 vCPUs (Intel Xeon).", "HSE06 single point, 6 runs (spin-polarised): from 24 s (14 atoms, 30 k-points) to 15 min (84 atoms, 4 k-points, cell with vacuum) on 16 vCPUs, summing to 44 min.", "PBEsol+U single point (14 atoms, 15 k-points, spin-polarised): 8 s on 4 vCPUs (AMD EPYC).", "Together these used 66 vCPU-hours.", "These runs were for 5 cuts of its faces together."]}}